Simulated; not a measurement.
{"material": "amorphous Si₀.₉Al₀.₁O₁.₄₂N₀.₃₅ on GaN", "family": "amorphous insulators on GaN and silicon carbide", "design": {"channel": "GaN", "host": "Si", "guest": "Al", "share": 0.1, "nitrogen": 0.2}, "what": "one cell of amorphous Si₀.₉Al₀.₁O₁.₄₂N₀.₃₅", "formula": "Al4N16O60Si39", "method": "Quenched from the melt with the learned potential PET-MAD, which also gave the vibrations, and relaxed with its cell in r²SCAN (our DFT code). The gap with vibrations is from one snapshot, so its difference from the gap at rest is noisy. A gap is at Γ. It passes over one filled level for every 20 anions, and up to as many empty ones that are spread over fewer than ten atoms. The optical permittivity is from r²SCAN in VASP.", "check_against_measurements": {"summary": "Barriers for holes were compared with 18 photoemission values from three groups, mostly of simple oxides on GaN. A change of insulator within one group's values was 0.63 eV off, against 1.03 eV for predicting no change, but among the metal oxides alone it was hardly better than predicting no change. Barriers for electrons failed the same check (1.6 eV off, no better than no change), and oxynitrides, the interface's own dipole and the other properties are unchecked.", "properties": {"barrier for holes": {"bar": "missed, with an error in a change of 0.63 eV, where 0.5 was allowed and predicting no change gives 1.03", "least_change_taken_as_resolved": "0.65 eV"}}, "failed": {"barrier for electrons": "an error in a change of 1.63 eV, against a bar of 0.50 and 1.60 for predicting no change"}}, "known_limit": "Against 12 measured cases on GaN and SiC, ten of this method's conduction edges were within about 0.8 eV, as often high as low. MgO's was about 3 eV too low, and that of an oxide of Al and Ti 1.5 eV too high. So a change in the barrier for electrons between insulators was no better than predicting none.", "caveats": ["By our own rule, a cell is partly crystallised if its cations' strongest Bragg peak is over half a perfect crystal's. Glassy ones have 0.15 to 0.4 of it, and some lie between.", "The hybrid's gaps of these glasses can miss those of real films by about 2 eV either way. Silica's is 9.9 eV against a measured 8.9 (Afanas'ev and Stesmans, 2000), and MgO's barriers on GaN are 2.3 eV for holes and 0.1 for electrons, against a measured 1.2 and 2.8 (Supardan and colleagues, 2019)."], "quench_ps": 13.8, "partly_crystallised": false, "density_g_cm3": 2.264, "optical_permittivity_zz": 2.398, "gap_ev": {"r2scan": 4.97, "hse06": 5.903, "dielectric_dependent_pbe0": 8.225, "dielectric_dependent_pbe0_with_vibrations": 7.819}, "cations": {"Al": {"anions_around": 3.75, "median_bond_angstrom": 1.744}, "Si": {"anions_around": 4.0, "median_bond_angstrom": 1.636}}, "largest_force_left_ev_angstrom": 0.019, "structure_from_learned_potential": {"lattice_angstrom": [[12.048, 0.0, 0.0], [0.0, 12.048, 0.0], [0.0, 0.0, 12.048]], "sites_fractional": [["N", 0.5313, 0.2304, 0.0066], ["O", 0.2761, 0.1675, 0.7446], ["N", 0.5728, 0.9673, 0.6419], ["O", 0.0493, 0.5094, 0.2107], ["N", 0.5532, 0.6237, 0.1913], ["O", 0.4413, 0.3344, 0.415], ["O", 0.9317, 0.5062, 0.6191], ["Si", 0.0449, 0.4891, 0.683], ["O", 0.4083, 0.8362, 0.9708], ["O", 0.3223, 0.9493, 0.7625], ["O", 0.5755, 0.4458, 0.0732], ["N", 0.8275, 0.6894, 0.7054], ["O", 0.6701, 0.1789, 0.6187], ["N", 0.3984, 0.6317, 0.053], ["Si", 0.8693, 0.6477, 0.0099], ["O", 0.1116, 0.4243, 0.9937], ["Si", 0.474, 0.7288, 0.1399], ["Si", 0.3673, 0.7116, 0.9452], ["O", 0.9833, 0.8375, 0.801], ["O", 0.1253, 0.707, 0.2531], ["N", 0.2912, 0.2175, 0.0177], ["Si", 0.3824, 0.2473, 0.5239], ["Si", 0.4158, 0.4719, 0.383], ["Si", 0.1085, 0.3553, 0.8832], ["Si", 0.9795, 0.958, 0.2589], ["O", 0.9015, 0.8929, 0.1634], ["Si", 0.6046, 0.3151, 0.0961], ["O", 0.9328, 0.9153, 0.5906], ["O", 0.8108, 0.7218, 0.4752], ["Si", 0.3919, 0.1244, 0.3324], ["Si", 0.8049, 0.2156, 0.9946], ["Si", 0.7961, 0.6671, 0.3467], ["O", 0.5777, 0.3075, 0.23], ["O", 0.1257, 0.0151, 0.7018], ["Si", 0.8065, 0.4605, 0.6389], ["O", 0.3676, 0.2027, 0.2278], ["Al", 0.8243, 0.0731, 0.3389], ["O", 0.1276, 0.4459, 0.5867], ["O", 0.0925, 0.2245, 0.9034], ["N", 0.7305, 0.7602, 0.259], ["Si", 0.8584, 0.787, 0.7966], ["O", 0.5236, 0.15, 0.3688], ["Si", 0.655, 0.4889, 0.4519], ["N", 0.6539, 0.3425, 0.444], ["O", 0.7577, 0.6242, 0.0823], ["Al", 0.0823, 0.3954, 0.1369], ["O", 0.1998, 0.3738, 0.7869], ["O", 0.105, 0.1173, 0.095], ["N", 0.7106, 0.5404, 0.5722], ["Si", 0.5873, 0.1266, 0.9242], ["Si", 0.2611, 0.4609, 0.5734], ["O", 0.414, 0.8032, 0.632], ["Si", 0.3023, 0.2851, 0.1429], ["Al", 0.9269, 0.8334, 0.4779], ["O", 0.0997, 0.5944, 0.7475], ["O", 0.4844, 0.8568, 0.4375], ["N", 0.3085, 0.7095, 0.8219], ["O", 0.5742, 0.8362, 0.8367], ["Si", 0.3191, 0.8243, 0.7212], ["O", 0.9803, 0.2962, 0.147], ["O", 0.4063, 0.483, 0.2512], ["Si", 0.3114, 0.2996, 0.7516], ["Si", 0.5643, 0.1086, 0.6632], ["O", 0.3745, 0.9959, 0.3108], ["O", 0.0588, 0.7796, 0.4503], ["O", 0.8146, 0.3353, 0.5891], ["O", 0.386, 0.3817, 0.078], ["Si", 0.5232, 0.8522, 0.5669], ["Si", 0.6673, 0.697, 0.1466], ["O", 0.7694, 0.8941, 0.7754], ["O", 0.8644, 0.3097, 0.919], ["O", 0.2007, 0.0396, 0.9098], ["O", 0.302, 0.4942, 0.4487], ["O", 0.7875, 0.1669, 0.437], ["Si", 0.544, 0.8732, 0.9635], ["O", 0.972, 0.6747, 0.091], ["Si", 0.7346, 0.2501, 0.5238], ["O", 0.0023, 0.4104, 0.7975], ["Si", 0.7928, 0.8883, 0.25], ["O", 0.5467, 0.1249, 0.7956], ["O", 0.7199, 0.1438, 0.9203], ["Si", 0.4063, 0.2903, 0.9636], ["O", 0.2017, 0.7755, 0.6686], ["O", 0.7338, 0.2848, 0.0864], ["O", 0.5567, 0.0051, 0.9773], ["Si", 0.7425, 0.6826, 0.6012], ["O", 0.7841, 0.4485, 0.771], ["Si", 0.3845, 0.8666, 0.3447], ["O", 0.4636, 0.1703, 0.5951], ["N", 0.6331, 0.7738, 0.6153], ["Si", 0.8746, 0.429, 0.8656], ["N", 0.9551, 0.0963, 0.2594], ["Si", 0.2281, 0.0471, 0.7782], ["O", 0.1044, 0.9172, 0.2817], ["O", 0.2002, 0.3402, 0.2005], ["N", 0.5866, 0.7938, 0.0732], ["N", 0.3237, 0.3393, 0.6102], ["O", 0.8929, 0.1313, 0.0451], ["O", 0.2678, 0.8179, 0.3885], ["O", 0.2924, 0.5661, 0.6518], ["Si", 0.5632, 0.278, 0.3569], ["Si", 0.9842, 0.1645, 0.1413], ["Si", 0.1732, 0.1475, 0.9842], ["Si", 0.1392, 0.8024, 0.3473], ["O", 0.7225, 0.0027, 0.2527], ["Al", 0.0261, 0.9163, 0.6926], ["O", 0.5253, 0.5288, 0.4349], ["N", 0.8808, 0.9204, 0.3632], ["Si", 0.4727, 0.515, 0.1317], ["O", 0.8924, 0.5299, 0.947], ["O", 0.8393, 0.7447, 0.9251], ["O", 0.3172, 0.1665, 0.4388], ["Si", 0.2182, 0.6508, 0.7244], ["Si", 0.0184, 0.6352, 0.2122], ["O", 0.7281, 0.551, 0.3551], ["N", 0.4116, 0.3317, 0.8358], ["Si", 0.6482, 0.871, 0.7252], ["O", 0.9205, 0.6521, 0.3052], ["O", 0.4088, 0.8022, 0.229]]}, "structure_after_r2scan": {"lattice_angstrom": [[12.394, -0.145, -0.011], [-0.145, 11.867, 0.098], [-0.011, 0.098, 11.909]], "sites_fractional": [["N", 0.5287, 0.2298, 0.0068], ["O", 0.2779, 0.1675, 0.7512], ["N", 0.5741, 0.9681, 0.641], ["O", 0.0558, 0.5149, 0.2094], ["N", 0.5567, 0.6179, 0.1944], ["O", 0.4415, 0.3317, 0.4189], ["O", 0.9351, 0.5089, 0.613], ["Si", 0.0459, 0.4893, 0.6753], ["O", 0.4138, 0.8325, 0.9649], ["O", 0.3199, 0.9501, 0.7642], ["O", 0.5734, 0.446, 0.0686], ["N", 0.8272, 0.6931, 0.7012], ["O", 0.6714, 0.1798, 0.6198], ["N", 0.4022, 0.6276, 0.0578], ["Si", 0.8629, 0.6456, 0.0075], ["O", 0.1159, 0.4312, 0.9893], ["Si", 0.4789, 0.7238, 0.1448], ["Si", 0.367, 0.7062, 0.9479], ["O", 0.9771, 0.8437, 0.8013], ["O", 0.1131, 0.7197, 0.2493], ["N", 0.2889, 0.2172, 0.0202], ["Si", 0.3821, 0.2448, 0.5284], ["Si", 0.4188, 0.4712, 0.3863], ["Si", 0.1107, 0.3577, 0.8807], ["Si", 0.9837, 0.9649, 0.2645], ["O", 0.915, 0.8967, 0.1633], ["Si", 0.6029, 0.3154, 0.0952], ["O", 0.9347, 0.9252, 0.587], ["O", 0.8093, 0.723, 0.4727], ["Si", 0.388, 0.1205, 0.3358], ["Si", 0.8011, 0.2163, 0.9993], ["Si", 0.7978, 0.6653, 0.3444], ["O", 0.5741, 0.3068, 0.2301], ["O", 0.1276, 0.0168, 0.7034], ["Si", 0.8117, 0.4608, 0.632], ["O", 0.3615, 0.2045, 0.2337], ["Al", 0.8269, 0.0729, 0.337], ["O", 0.1283, 0.445, 0.5813], ["O", 0.0944, 0.2249, 0.9039], ["N", 0.7398, 0.7579, 0.2505], ["Si", 0.8552, 0.7912, 0.7943], ["O", 0.5172, 0.1451, 0.3694], ["Si", 0.6533, 0.488, 0.4522], ["N", 0.6495, 0.3404, 0.4442], ["O", 0.7514, 0.6174, 0.0756], ["Al", 0.0882, 0.4018, 0.1344], ["O", 0.2012, 0.3756, 0.7854], ["O", 0.0987, 0.1177, 0.0958], ["N", 0.7127, 0.5391, 0.5717], ["Si", 0.5862, 0.1274, 0.9267], ["Si", 0.2597, 0.4592, 0.5713], ["O", 0.4198, 0.8015, 0.6434], ["Si", 0.3004, 0.2867, 0.1451], ["Al", 0.9269, 0.8335, 0.4806], ["O", 0.1007, 0.5948, 0.7414], ["O", 0.4753, 0.8528, 0.4414], ["N", 0.3041, 0.7064, 0.8255], ["O", 0.5824, 0.8352, 0.838], ["Si", 0.3209, 0.8234, 0.7241], ["O", 0.9854, 0.3028, 0.1403], ["O", 0.4088, 0.4786, 0.2535], ["Si", 0.3101, 0.3022, 0.7544], ["Si", 0.5654, 0.1101, 0.6639], ["O", 0.3691, 0.9911, 0.3091], ["O", 0.0552, 0.7794, 0.4545], ["O", 0.8175, 0.3365, 0.5775], ["O", 0.3881, 0.3813, 0.0797], ["Si", 0.5224, 0.8499, 0.5695], ["Si", 0.6679, 0.692, 0.144], ["O", 0.77, 0.8983, 0.7692], ["O", 0.8662, 0.3076, 0.9207], ["O", 0.197, 0.0364, 0.9146], ["O", 0.3063, 0.4948, 0.4473], ["O", 0.7794, 0.1642, 0.4322], ["Si", 0.5459, 0.8705, 0.9629], ["O", 0.9609, 0.674, 0.092], ["Si", 0.7332, 0.2495, 0.5199], ["O", 0.0052, 0.4088, 0.7943], ["Si", 0.8033, 0.8881, 0.2429], ["O", 0.5481, 0.1271, 0.7968], ["O", 0.7159, 0.1441, 0.9255], ["Si", 0.4058, 0.2892, 0.9654], ["O", 0.2104, 0.7746, 0.6628], ["O", 0.7294, 0.2883, 0.0866], ["O", 0.5548, 0.0038, 0.9802], ["Si", 0.7407, 0.6841, 0.5993], ["O", 0.793, 0.4428, 0.7655], ["Si", 0.3794, 0.8601, 0.3459], ["O", 0.467, 0.1737, 0.5988], ["N", 0.6331, 0.7736, 0.6129], ["Si", 0.8803, 0.4268, 0.8619], ["N", 0.958, 0.104, 0.2652], ["Si", 0.2276, 0.0451, 0.7824], ["O", 0.1053, 0.9294, 0.294], ["O", 0.2015, 0.3443, 0.1983], ["N", 0.5869, 0.7911, 0.0742], ["N", 0.3208, 0.3374, 0.6101], ["O", 0.8862, 0.1335, 0.0536], ["O", 0.2628, 0.8115, 0.3868], ["O", 0.2912, 0.5636, 0.6521], ["Si", 0.5589, 0.2751, 0.3585], ["Si", 0.9835, 0.1692, 0.1419], ["Si", 0.1715, 0.1467, 0.9868], ["Si", 0.1345, 0.8067, 0.351], ["O", 0.7341, 0.002, 0.2425], ["Al", 0.0205, 0.9275, 0.6941], ["O", 0.5271, 0.528, 0.4385], ["N", 0.8824, 0.9204, 0.3624], ["Si", 0.4737, 0.5099, 0.132], ["O", 0.8941, 0.5313, 0.9415], ["O", 0.8339, 0.7468, 0.9239], ["O", 0.3193, 0.1577, 0.4465], ["Si", 0.2194, 0.6491, 0.7224], ["Si", 0.0131, 0.6374, 0.2125], ["O", 0.7245, 0.5505, 0.3526], ["N", 0.4086, 0.3381, 0.8377], ["Si", 0.6504, 0.872, 0.7232], ["O", 0.9192, 0.6434, 0.3088], ["O", 0.4112, 0.7945, 0.2328]]}, "run_times": ["r²SCAN and HSE06 on the channel's crystal in our DFT code (4 atoms): 11 s on 16 vCPUs (Intel Xeon).", "melt, quench and vibrations of the glass with PET-MAD, 6 runs (119 atoms): 1,418 to 2,712 s each on 4 vCPUs (AMD EPYC, Intel Xeon).", "r²SCAN relaxation of the glass in our DFT code, 6 runs (119 atoms): 96 to 355 s each on 16 vCPUs (AMD EPYC, Intel Xeon).", "levels of the glass in our DFT code, once with HSE06 and twice with dielectric-dependent PBE0, 6 runs (119 atoms): 161 to 348 s each on 16 vCPUs (AMD EPYC, Intel Xeon).", "melt and quench of the insulator on the channel with PET-MAD, 10 runs (312 atoms): 857 to 2,342 s each on 16 vCPUs (AMD EPYC, Intel Xeon).", "r²SCAN relaxation of the stack in our DFT code, 10 runs (402 atoms): 394 to 1,782 s each on 16 vCPUs (AMD EPYC, Intel Xeon)."]}